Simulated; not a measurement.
{"formula": "BiIn2CrO6", "space_group": "R3", "property": "effective masses", "method": {"name": "r²SCAN+U without spin–orbit coupling or phonons, as the bare bands' conductivity masses, averaged over each edge's carriers at 300 K", "program": "The DFT code and BoltzTraP2 26.3.1"}, "notes": ["A carrier's mass is the harmonic mean over directions.", "The distance to the next band is the least at one k-point, among the states within 0.1 eV of the edge.", "Spin–orbit coupling on its heavy atoms can change the masses markedly.", "The moments are held in their order, which a real crystal may have lost at 300 K. Another order, even of nearly the same energy, can halve or double a heavy mass.", "These masses can depend strongly on the U, and with the same U two codes differed by a quarter in one of our tests. Real carriers in such a crystal may hop as small polarons, which are left out.", "The remaining notes are on the crystal's structure and ground state.", "In our tests on oxides, the gap in r²SCAN with a U missed measured ones by 0.5 eV on average, and was about as often too wide as too narrow.", "With spin–orbit coupling a gap in r²SCAN+U is usually too narrow, so it needn't be nearer the real one than the gap without.", "r²SCAN+U can choose the wrong magnetic order, or give one to a crystal that really has none."], "caution": "Some of these results are doubtful; see the notes after them.", "values": {"electron_mass_mₑ": 1.1, "electron_masses_by_direction_mₑ": {"in the ab plane": 1.2, "along c": 0.99}, "electron_density_of_states_mass_mₑ": 2.6, "effective_density_of_conduction_states_at_300_K_per_cm3": 1.1e+20, "distance_to_the_next_conduction_band_of_its_spin_eV": 0.33, "hole_mass_mₑ": 5.8, "hole_masses_by_direction_mₑ": {"in the ab plane": 8.2, "along c": 3.7}, "hole_density_of_states_mass_mₑ": 5.3, "effective_density_of_valence_states_at_300_K_per_cm3": 3.1e+20, "distance_to_the_next_valence_band_of_its_spin_eV": 0.12}, "structure": {"cell": {"a": 5.516, "c": 14.617}, "sites": [["Bi", "3a", 0, 0, 0], ["In", "3a", 0, 0, 0.2158], ["In", "3a", 0, 0, 0.7292], ["Cr", "3a", 0, 0, 0.521], ["O", "9b", 0.0059, 0.6487, 0.7874], ["O", "9b", 0.0732, 0.3792, 0.278]], "relaxed_in": "r²SCAN+U (U = 1 eV on Cr)", "starting_structure": "a calculated one from the Alexandria database"}, "ground_state": {"method": "r²SCAN+U", "program": "dft", "energy_above_hull_meV_per_atom": 98, "magnetic_order": "antiferromagnetic"}, "notes_on_the_results": {"notes": ["HSE06 puts a band edge in another valley, so the masses may differ from these.", "The magnetic cell is twice as large as the crystal's primitive cell. That folds the bands, so the next band can be the same one, brought from another wavevector."], "on_the_method": {"known_error": "We have no test on magnets or on bands as narrow as its holes', whose masses depend strongly on the functional and the U, and whose real carriers often hop as small polarons."}}, "run_times": {"this_property": ["r²SCAN+U single point with band energies, 5 runs (20 atoms, 196 k-points, spin-polarised): from 26 s (bands at 42 k-points) to 1.9 min (bands at 320 k-points) on 16 vCPUs (AMD EPYC), summing to 6.5 min.", "BoltzTraP2, band interpolation and Boltzmann transport (20 atoms, 8 bands, 551 irreducible k-points): 8 s on 4 vCPUs (AMD EPYC).", "Together these used 1.7 vCPU-hours."]}}